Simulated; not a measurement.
{"formula": "Co(H2PO4)2·2H2O", "space_group": "P2_1/c", "property": "electronic permittivity and Born charges", "method": {"name": "HSE06 perturbation theory, with the ions held, on the structure from r²SCAN+U+rVV10 (U = 2.3 eV on Co), in its magnetic order", "program": "dft", "known_error": "In our tests of HSE06 on 15 magnetic insulators, beside four in which it gave no value or didn't finish, the electronic permittivity was typically 6% from the measured one, and no crystal's mean error was much over 10%, except in two compounds of Eu, whose values were 20 and 51% too high, but no tested crystal was molecular or hydrogen-bonded or was made of layers or chains."}, "notes": ["The indices and the reflectance, at normal incidence, hold well below the gap and above the vibrations, and the polarisability is by Clausius and Mossotti's relation. A single permittivity is a mean over directions, and the single index and the reflectance follow from the mean electronic permittivity. The principal indices are listed lowest first, and the birefringence is their spread.", "Tensors have x along a and y in the plane of a and b, and a Born tensor is that of the atom at its site's listed position, with a row for each direction of the field. An element's sites are numbered in the structure's order.", "The structure's stability wasn't tested in HSE06.", "The remaining notes are on the crystal's structure and ground state.", "In our tests on oxides, the gap in r²SCAN with a U missed measured ones by 0.5 eV on average, and was about as often too wide as too narrow.", "r²SCAN+U+rVV10 can choose the wrong magnetic order, or give one to a crystal that really has none."], "values": {"electronic_permittivity": 2.48, "refractive_index": 1.57, "principal_refractive_indices": [1.537, 1.578, 1.604], "birefringence": 0.066, "reflectance_below_the_gap": 0.05, "electronic_polarisability_Å3_per_formula_unit": 14.5, "electronic_permittivity_tensor": [[2.42, 0, -0.09], [0, 2.49, 0], [-0.09, 0, 2.51]], "born_charges_e": [{"site": "Co", "mean": 2.3, "tensor": [[2.18, -0.1, -0.03], [-0.21, 2.52, 0.11], [-0.12, -0.09, 2.21]]}, {"site": "H1", "mean": 0.83, "tensor": [[0.57, 0.35, -0.44], [0.21, 0.72, -0.46], [-0.34, -0.7, 1.2]]}, {"site": "H2", "mean": 0.76, "tensor": [[0.42, 0.1, -0.14], [0.19, 0.59, -0.47], [-0.31, -0.41, 1.27]]}, {"site": "H3", "mean": 0.68, "tensor": [[1.14, -0.41, -0.2], [-0.48, 0.53, 0.11], [-0.16, 0.1, 0.37]]}, {"site": "H4", "mean": 0.67, "tensor": [[0.53, -0.36, 0.2], [-0.27, 0.92, -0.34], [0.14, -0.32, 0.55]]}, {"site": "P", "mean": 3.42, "tensor": [[3.17, -0.18, -0.3], [-0.15, 3.43, 0.16], [-0.07, 0.13, 3.65]]}, {"site": "O1", "mean": -1.67, "tensor": [[-1.09, -0.12, 0.59], [-0.17, -1.54, 0.31], [0.45, 0.22, -2.39]]}, {"site": "O2", "mean": -1.65, "tensor": [[-1.51, -0.03, 0.21], [0, -2.29, 0.32], [0.23, 0.31, -1.17]]}, {"site": "O3", "mean": -1.53, "tensor": [[-1.88, 0.21, 0.39], [0.21, -1.27, 0.35], [0.4, 0.41, -1.44]]}, {"site": "O4", "mean": -1.38, "tensor": [[-1.15, 0.23, -0.22], [0.2, -1.18, 0.54], [-0.25, 0.5, -1.82]]}, {"site": "O5", "mean": -1.27, "tensor": [[-1.3, -0.04, -0.07], [-0.11, -1.17, -0.02], [-0.02, -0.03, -1.34]]}]}, "structure": {"cell": {"a": 5.24, "b": 9.897, "c": 8.603, "beta": 124.45}, "sites": [["Co", "2a", 0, 0, 0], ["H", "4e", 0.1268, 0.2224, 0.5105], ["H", "4e", 0.4548, 0.6106, 0.0984], ["H", "4e", 0.4062, 0.5775, 0.3368], ["H", "4e", 0.4155, 0.0461, 0.7295], ["P", "4e", 0.0907, 0.7152, 0.8375], ["O", "4e", 0.0264, 0.1689, 0.8597], ["O", "4e", 0.1323, 0.6329, 0.3655], ["O", "4e", 0.1458, 0.1669, 0.616], ["O", "4e", 0.4049, 0.6406, 0.9735], ["O", "4e", 0.4709, 0.0379, 0.2075]], "relaxed_in": "r²SCAN+U+rVV10 (U = 2.3 eV on Co)", "starting_structure": "a measured one from the Crystallography Open Database"}, "ground_state": {"method": "r²SCAN+U+rVV10", "program": "dft", "energy_above_hull_meV_per_atom": 0, "magnetic_order": "antiferromagnetic"}, "notes_on_the_results": {"notes": ["Light that passes straight through the layers has indices of 1.578 and 1.604, which differ by 0.025."]}, "run_times": {"this_property": ["HSE06 single point (42 atoms, 8 k-points, spin-polarised): 41 s on 16 vCPUs (AMD EPYC).", "HSE06 DFPT permittivity and Born charges with their ground state (42 atoms, 8 k-points, further k-points of its own for the field's response, spin-polarised): 10 min on 32 vCPUs (Intel Xeon).", "Together these used 5.7 vCPU-hours."]}}